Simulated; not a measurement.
{"formula": "RbGeNbS5", "space_group": "P-1", "property": "relaxed structure and formation energy", "method": {"name": "r²SCAN+rVV10", "program": "dft"}, "notes": ["The hull is built from a list of measured and predicted phases of these elements, in the same method. Most of those were relaxed by a learned potential and then loosely by DFT, which in a few left the potential's cell as it was.", "In our tests the cohesive energies of 22 transition metals missed by 0.4 eV per atom on average, and a compound carries its elements' errors in proportion.", "A label such as S1 counts that element's sites, in the structure's order.", "Our list of phases has no other structure of this formula, so none was compared.", "The gap in r²SCAN+rVV10 is typically 20 to 30% too narrow, by our tests."], "values": {"formation_energy_eV_per_atom": -0.977, "energy_above_hull_meV_per_atom": 17, "cohesive_energy_eV_per_atom": 4.36, "band_gap_eV": 1.1, "gap_is_direct": true, "least_direct_gap_eV": 1.1, "density_g_per_cm3": 3.42, "volume_Å3_per_atom": 24.96, "magnetic_order": "none", "dimensions_of_bonding": 3, "is_polar": false, "nearest_neighbours_Å": {"Ge–S": 2.19, "Nb–S": 2.28, "Rb–S": 3.39}, "neighbours": {"Rb": "10 S at 3.39 to 3.78 Å", "Ge": "4 S (2 at 2.19, 1 at 2.25 and 1 at 2.26 Å) [GeS₄ tetrahedron, angles 97 to 117°]", "Nb": "6 S at 2.28 to 2.64 Å [NbS₆ octahedron, uneven bonds, angles 78 to 104°]", "S1": "2 Nb at 2.29 and 2.64 Å (93° apart) and 2 Rb at 3.39 and 3.41 Å", "S2": "1 Ge at 2.19 Å, 1 Nb at 2.53 Å (Ge–S–Nb 104°) and 3 Rb (1 at 3.39, 1 at 3.77 and 1 at 3.78 Å)", "S3": "1 Ge at 2.19 Å, 1 Nb at 2.50 Å (Ge–S–Nb 108°) and 2 Rb at 3.64 and 3.66 Å", "S4": "2 Nb at 2.28 and 2.63 Å (93° apart) and 1 Rb at 3.52 Å", "S5": "2 Ge at 2.25 and 2.26 Å (83° apart) and 2 Rb at 3.50 and 3.58 Å"}, "shortest_distances_of_other_pairs_Å": {"Ge–Ge": 2.98, "Nb–Nb": 3.56, "Ge–Nb": 3.73}, "lowest_mixture_of_other_formulas": [{"formula": "Rb2Ge2S5", "space_group": "C2/c", "share_of_atoms": 0.482, "formation_energy_eV_per_atom": -0.922, "structure_is_from": "the Materials Project"}, {"formula": "NbS3", "space_group": "P2_1/m", "share_of_atoms": 0.286, "formation_energy_eV_per_atom": -0.973, "structure_is_from": "the Materials Project"}, {"formula": "RbNb3S6", "space_group": "P-62m", "share_of_atoms": 0.179, "formation_energy_eV_per_atom": -1.4, "structure_is_from": "our own calculations"}, {"formula": "GeS2", "space_group": "I-42d", "share_of_atoms": 0.054, "formation_energy_eV_per_atom": -0.399, "structure_is_from": "the Materials Project"}], "energy_above_that_mixture_meV_per_atom": 17}, "structure": {"cell": {"a": 7.049, "b": 7.001, "c": 8.95, "alpha": 70.77, "beta": 78.67, "gamma": 74.73}, "sites": [["Rb", "2i", 0.0814, 0.373, 0.3162], ["Ge", "2i", 0.4806, 0.7074, 0.3781], ["Nb", "2i", 0.2628, 0.9597, 0.994], ["S", "2i", 0.0648, 0.7626, 0.969], ["S", "2i", 0.1952, 0.8813, 0.2943], ["S", "2i", 0.2718, 0.1349, 0.7001], ["S", "2i", 0.4292, 0.2511, 1.002], ["S", "2i", 0.4362, 0.6152, 0.6471]], "relaxed_in": "r²SCAN+rVV10", "before_relaxation": {"source": "a calculated one from the Open Quantum Materials Database", "space_group": "P-1", "cell": {"a": 7.08, "b": 7.253, "c": 9.227, "alpha": 68.96, "beta": 78.21, "gamma": 75.47}, "sites": [["Rb", "2i", 0.0936, 0.359, 0.3102], ["Ge", "2i", 0.4777, 0.7066, 0.3759], ["Nb", "2i", 0.263, 0.9583, 0.9957], ["S", "2i", 0.0591, 0.7716, 0.9696], ["S", "2i", 0.192, 0.8738, 0.2921], ["S", "2i", 0.2794, 0.1251, 0.7047], ["S", "2i", 0.4307, 0.2469, 0.9917], ["S", "2i", 0.432, 0.6086, 0.6434]]}}, "notes_on_the_results": {"notes": ["DFT reaches this structure both by itself and after a learned potential has taken the relaxation's first steps. No distortion of lower symmetry was looked for, except any that an order of spins or orbitals brings, so the crystal may be unstable against one.", "Through its 4 S, Ge shares an edge with 1 Ge, and corners with 2 Nb. Through its 6 S, Nb shares edges with 2 Nb, and corners with 2 Ge. That count leaves out Rb.", "The formation energy is relative to bcc Rb, diamond Ge, bcc Nb and orthorhombic S₈.", "No moments survive from a start with parallel spins.", "The band gap is direct, at Γ."], "on_the_method": {"known_error": "On compounds with a large volume per atom in our tests, it missed measured formation enthalpies by 0.06 eV per atom and volumes by 1.7% on average. Its competing phases and elements may have used any of our builds. Put on one zero, their energies agreed within 0.13 meV per atom in nine of ten, but about one magnetic run in fifty ended in another state."}}, "run_times": {"relaxation_and_ground_state": ["The learned potential PET-MAD, first guess at the structure, which DFT may not use (16 atoms): 15 s on 4 vCPUs (AMD EPYC).", "r²SCAN+rVV10 single point, 3 runs (16 atoms): from 8 s (120 k-points) to 15 s (24 k-points, spin-polarised) on 16 vCPUs, summing to 37 s.", "r²SCAN+rVV10 relaxation, 2 runs (16 atoms): 14 s (24 k-points, 8 steps) and 22 s (18 k-points, 7 steps) on 16 vCPUs (Intel Xeon).", "r²SCAN+rVV10 single point with band energies, 2 runs (16 atoms, 24 k-points): 17 s (bands at 104 k-points) and 17 s (bands at 31 k-points) on 16 vCPUs (Intel Xeon).", "Together these used 30 vCPU-minutes."]}}